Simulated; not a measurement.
{"formula": "Ca3Pt2Si4", "space_group": "C2/m", "property": "electric field gradients and quadrupole couplings", "method": {"name": "r²SCAN", "program": "dft", "known_error": "These runs use's own PAW data, which differ from the ground state's."}, "notes": ["The gradients are for atoms at rest. Vzz is the tensor's principal value of largest size. A coupling is the size of eQVzz/h, for the isotope's tabulated quadrupole moment Q (Stone, IAEA, INDC(NDS)-0833, 2021). A site's number counts its element's sites in the structure's order.", "Spin–orbit coupling is left out, which can move the gradients at and beside Pt. In our tests it moved some heavy elements' by next to nothing, and Bi's in Bi₂Se₃ by over half.", "We haven't compared a gradient at Pt with measurement, so the known error doesn't cover it."], "caution": "Some of these results are doubtful; see the notes after them.", "values": {"sites": {"Ca1": {"Vzz_1e21_V_per_m2": 1.66, "asymmetry": 0.64, "isotope": "43Ca", "quadrupole_coupling_size_MHz": 1.63, "highest_NQR_line_MHz": 0.335}, "Ca2": {"Vzz_1e21_V_per_m2": -2.16, "asymmetry": 0.67, "isotope": "43Ca", "quadrupole_coupling_size_MHz": 2.13, "highest_NQR_line_MHz": 0.435}, "Pt": {"Vzz_1e21_V_per_m2": 12.5, "asymmetry": 0.53, "Vzz_axis": "at 81° to its shortest bond (to Si)"}, "Si1": {"Vzz_1e21_V_per_m2": 4.46, "asymmetry": 0.44}, "Si2": {"Vzz_1e21_V_per_m2": 2.76, "asymmetry": 0.55}}}, "structure": {"cell": {"a": 10.955, "b": 4.059, "c": 8.647, "beta": 108.67}, "sites": [["Ca", "2a", 0, 0, 0], ["Ca", "4i", 0.3915, 0, 0.3138], ["Pt", "4i", 0.3292, 0, 0.6932], ["Si", "4i", 0.1416, 0, 0.4322], ["Si", "4i", 0.2786, 0, 0.9397]], "relaxed_in": "r²SCAN", "starting_structure": "a calculated one from the Alexandria database"}, "ground_state": {"method": "r²SCAN", "program": "dft", "energy_above_hull_meV_per_atom": 85, "magnetic_order": "none"}, "notes_on_the_results": {"notes": ["By Löwdin's projections in the DFT code, Pt's d orbitals hold 8.98 electrons, and dxy + dx²−y² − (dxz + dyz)/2 − dz² is −0.07, with z along the axis of Vzz. These counts move charge from anions to cations, so they compare only between sites with like neighbours, and to about 0.03 electron. A positive imbalance makes Vzz more positive, but uneven p orbitals, which aren't counted, often outweigh it.", "The gradient at Pt is what is left of large parts that cancel.", "At Ca1, Ca2, Si1 and Si2, a coarser mesh of k-points may change the gradient by up to a quarter, or by 0.04 × 10²¹ V/m² where it is small.", "The remaining notes are on the crystal's structure and ground state.", "Another structure of this formula, one from Alexandria in space group C2/m too but with its atoms arranged differently, lies 74 meV per atom below the crystal."]}, "run_times": {"this_property": ["r²SCAN single point with electric field gradients (9 atoms, 2,304 k-points): 37 s on 16 vCPUs (Intel Xeon).", "r²SCAN single point with electric field gradients on a coarser k-mesh as a check (9 atoms, 1,152 k-points): 56 s on 4 vCPUs (Intel Xeon).", "r²SCAN single point (9 atoms, 480 k-points): 15 s on 16 vCPUs (Intel Xeon).", "Together these used 18 vCPU-minutes."]}}